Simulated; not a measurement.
{"formula": "BaSi(PO4)2", "space_group": "C2/m", "property": "elastic stiffness", "method": {"name": "r²SCAN, from the stresses under strains of about 1% with the atoms relaxed, at 0 K", "program": "dft", "known_error": "In our tests of r²SCAN on semiconductors and insulators without moments, the bulk modulus was typically 6% from the measured one (167 crystals), and the shear modulus 4%, mostly too high (57)."}, "notes": ["The constants are the independent ones, in Voigt's notation, with x along a and y in the plane of a and b.", "The first three moduli are a polycrystal's, as Hill's means of Reuss's and Voigt's bounds, and they give the sound speeds and the Debye temperature. The hydrostatic bulk modulus is a single crystal's, in the limit of zero pressure. The minimum conductivity is Cahill's estimate of what vibrations alone would carry in the same solid fully disordered, at high temperature, and isn't the crystal's.", "An elastically stable crystal can still have unstable vibrations.", "The remaining notes are on the crystal's structure and ground state.", "The gap in r²SCAN is typically 20 to 30% too narrow, by our tests."], "structure": {"cell": {"a": 7.902, "b": 4.974, "c": 7.658, "beta": 94.73}, "sites": [["Ba", "2a", 0, 0, 0], ["Si", "2c", 0, 0, 0.5], ["P", "4i", 0.3658, 0, 0.6909], ["O", "4i", 0.2171, 0, 0.5524], ["O", "4i", 0.3203, 0, 0.8793], ["O", "8j", 0.0233, 0.2478, 0.3348]], "relaxed_in": "r²SCAN", "starting_structure": "a calculated one from the Open Quantum Materials Database"}, "values": {"bulk_modulus_GPa": 89.7, "shear_modulus_GPa": 61.6, "young_modulus_GPa": 150, "poisson_ratio": 0.22, "elastically_stable": true, "elastic_constants_GPa": {"C11": 144, "C12": 80.0, "C13": 28.8, "C22": 310, "C23": 49.2, "C33": 145, "C44": 57.9, "C55": 52.7, "C66": 67.7, "C15": -28.4, "C25": -9.7, "C35": -11.9, "C46": -3.0}, "density_g_per_cm3": 3.93, "hydrostatic_bulk_modulus_GPa": 77.7, "bulk_modulus_bounds_GPa": [77.7, 102], "shear_modulus_bounds_GPa": [58.2, 65.1], "universal_anisotropy_index": 0.9, "bulk_over_shear_modulus": 1.46, "young_moduli_along_x_y_z_GPa": [110, 256, 135], "linear_compressibilities_along_x_y_z_per_TPa": [6.29, 0.84, 5.74], "longitudinal_sound_speed_km_per_s": 6.61, "transverse_sound_speed_km_per_s": 3.96, "mean_sound_speed_km_per_s": 4.38, "debye_temperature_K": 562, "minimum_lattice_thermal_conductivity_W_per_m_K": 1.5}, "ground_state": {"method": "r²SCAN", "program": "dft", "energy_above_hull_meV_per_atom": 0, "magnetic_order": "none"}, "run_times": {"this_property": ["r²SCAN relaxation in a fixed cell for the elastic constants, 9 runs (12 atoms, 128 k-points): from 8 s (5 steps) to 15 s (6 steps) on 16 vCPUs (AMD EPYC), summing to 1.7 min."]}}